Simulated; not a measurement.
{"guest": "F", "face": "hexagonal MoSi₂(10-11)", "about": "F in place of Si, from the face inwards. That bears on whether it gathers at the face of a growing film of MoSi2, or is buried in it. The face was cut from the crystal with a = 4.61, c = 6.60 Å, with Si outermost.", "method": "Plane-wave PAW DFT in VASP 6.6.1, with its usual datasets at 450 eV. rev-vdW-DF2 made the structures, from the proposals of the learned potential PET-MAD. RPBE, BEEF-vdW and r²SCAN+rVV10 are single points on those, with all lengths scaled to each one's own lattice. The face is an ideal one, in a small cell with no other defect, and energies are electronic unless they say otherwise. The slab is Mo18Si40, 10.2 Å thick with its lowest 18 atoms held, in a cell of 0.71 nm² by 23.8 Å. Its k-mesh is 3×3 for structures and 4×4 shifted for energies, which are extrapolated from a Gaussian smearing of 0.2 eV, and have a dipole correction. The slab's runs have no spin, and each state was tested for a magnet from one start in rev-vdW-DF2. Against rev-vdW-DF2's, lengths are +0.5% in RPBE, +0.0% in BEEF-vdW, -0.5% in r²SCAN+rVV10. The guest is counted from HF less ½ H2, in the gas, and the atom that it replaces from solid Si, which needn't be in equilibrium with this compound.", "search": "One Si atom was replaced in each of 4 of its planes. At each site, PET-MAD relaxed 32 starts up to 1.5 Å off the site, and DFT the lowest one or two that stayed within 2.4 Å of it and left the other atoms on theirs. Any structure in which whole planes of the film had slid was set aside, even if lower, since these values are for the unfaulted film. The guest may be lower between the atoms, on top of the face, or where a neighbour has filled the site, none of which is sought here, and nor is any barrier.", "known_errors": ["Our check against measurements, mostly quoted ones, had only lone atoms in pure metals, with no halogen and only two on a lattice site. It added the interstitials' zero-point energies. For the deepest H's energy against the enthalpy of solution in the bulk, in 14 cases (H), rev-vdW-DF2 was off by a mean 0.11 eV (24% of their mean size), and by 21% in the changes between them, which met our mark. The first figure is 42% in RPBE, 52% in BEEF-vdW and 23% in r²SCAN+rVV10. For the face's state against the deepest, beside the enthalpy of segregation, in 15 cases (C, S, Si and H), rev-vdW-DF2 was off by a mean 0.29 eV (23% of their mean size), and by 56% in the changes between them, which missed our mark. The first figure is 25% in RPBE, 25% in BEEF-vdW and 30% in r²SCAN+rVV10. Those on a lattice site were off by 0.70 eV (50%) and 0.75 eV (79%), against measurements that we had marked beforehand as weak.", "In random samples, the differences between a case's states and tops moved by a mean 0.01 eV (1% of their mean size) and at most 0.10 eV, in 174 cases, with two more k-points each way in rev-vdW-DF2. Lone atoms' formation energies then moved by a mean 0.01 eV (1% of their mean size) and at most 0.14 eV, in 171 cases. The Bader charges' grid wasn't tested.", "Our DFT code, a second code with its own datasets, differed on the energies between states and tops by a mean 0.02 eV (1% of their mean size) and at most 0.14 eV, in 122 cases, and in r²SCAN+rVV10 by a mean 0.02 eV (1% of their mean size) and at most 0.15 eV, in 122 cases. It didn't repeat the formation energies.", "On lattice sites, a larger slab moved those differences in rev-vdW-DF2 by a mean 0.11 eV (13% of their mean size) and at most 0.53 eV, in 18 cases, and the formation energies by a mean 0.09 eV (5% of their mean size) and at most 0.59 eV, in 20 cases.", "Between the atoms, a larger slab moved those differences in rev-vdW-DF2 by a mean 0.08 eV (4% of their mean size) and at most 0.37 eV, in 9 cases, and the formation energies by a mean 0.05 eV (4% of their mean size) and at most 0.20 eV, in 9 cases.", "With three times the starts, on the same potential, 1 of 119 states and 1 of 15 tops were new or over 0.05 eV lower."], "sites": [{"site_under_the_outermost_atoms_Å": 0.0, "the_guest_lies": "beside or over the vacancy, rather than in it", "formation_energy_eV": {"rev-vdW-DF2": 0.39, "RPBE": 0.61, "BEEF-vdW": 0.37, "r²SCAN+rVV10": 0.37, "range": "0.24 eV, 55% of their mean size", "signs": "agree"}, "energy_over_that_at_4.5_Å_eV": {"rev-vdW-DF2": -2.82, "RPBE": -3.05, "BEEF-vdW": -3.1, "r²SCAN+rVV10": -2.88, "range": "0.28 eV, 9% of their mean size", "signs": "agree"}, "in_rev-vdW-DF2": {"move_off_the_site_Å": 1.57, "height_over_the_clean_face's_outermost_atoms_Å": 0.51, "nearest_neighbours_Å": {"Mo": [1.96]}, "bader_charge_e": -0.67, "largest_move_of_a_film_atom_Å": 0.14, "it_and_its_neighbours_Å": "F 0.00 0.00 0.51; Mo -0.36 1.05 -1.11"}}, {"site_under_the_outermost_atoms_Å": 0.6, "the_guest_lies": "beside or over the vacancy, rather than in it", "formation_energy_eV": {"rev-vdW-DF2": 0.33, "RPBE": 0.61, "BEEF-vdW": 0.36, "r²SCAN+rVV10": 0.22, "range": "0.39 eV, 103% of their mean size", "signs": "agree"}, "energy_over_that_at_4.5_Å_eV": {"rev-vdW-DF2": -2.88, "RPBE": -3.04, "BEEF-vdW": -3.11, "r²SCAN+rVV10": -3.03, "range": "0.23 eV, 8% of their mean size", "signs": "agree"}, "in_rev-vdW-DF2": {"move_off_the_site_Å": 1.47, "height_over_the_clean_face's_outermost_atoms_Å": -0.08, "nearest_neighbours_Å": {"Mo": [2.11, 2.19]}, "bader_charge_e": -0.7, "largest_move_of_a_film_atom_Å": 0.2, "it_and_its_neighbours_Å": "F 0.00 0.00 -0.08; Mo -1.76 -0.38 -1.18; Mo 1.42 -0.63 -1.61"}}, {"site_under_the_outermost_atoms_Å": 2.7, "the_guest_lies": "beside or over the vacancy, rather than in it", "formation_energy_eV": {"rev-vdW-DF2": 2.73, "RPBE": 3.18, "BEEF-vdW": 2.93, "r²SCAN+rVV10": 2.68, "range": "0.50 eV, 17% of their mean size", "signs": "agree"}, "energy_over_that_at_4.5_Å_eV": {"rev-vdW-DF2": -0.48, "RPBE": -0.48, "BEEF-vdW": -0.54, "r²SCAN+rVV10": -0.57, "range": "0.09 eV, 17% of their mean size", "signs": "agree"}, "in_rev-vdW-DF2": {"move_off_the_site_Å": 1.36, "height_over_the_clean_face's_outermost_atoms_Å": -1.71, "nearest_neighbours_Å": {"Si": [1.86], "Mo": [2.27]}, "bader_charge_e": -0.89, "largest_move_of_a_film_atom_Å": 0.62, "it_and_its_neighbours_Å": "F 0.00 0.00 -1.71; Si 0.64 1.33 -0.58; Mo 1.84 -1.16 -2.35"}}, {"site_under_the_outermost_atoms_Å": 4.5, "the_guest_lies": "beside or over the vacancy, rather than in it", "formation_energy_eV": {"rev-vdW-DF2": 3.21, "RPBE": 3.65, "BEEF-vdW": 3.47, "r²SCAN+rVV10": 3.26, "range": "0.44 eV, 13% of their mean size", "signs": "agree"}, "in_rev-vdW-DF2": {"move_off_the_site_Å": 1.05, "height_over_the_clean_face's_outermost_atoms_Å": -3.63, "nearest_neighbours_Å": {"Si": [1.88], "Mo": [2.23]}, "bader_charge_e": -0.88, "largest_move_of_a_film_atom_Å": 0.38, "it_and_its_neighbours_Å": "F 0.00 0.00 -3.63; Si 0.57 0.17 -1.84; Mo 1.93 0.56 -4.59"}}], "doubts": ["Some of these results are doubtful; see the notes after them."], "notes_on_the_results": {"doubts": ["The state at 0.0 Å isn't the lowest that was found. A structure with the guest over 2.4 Å from the site lies 0.90 eV lower, in rev-vdW-DF2 on the structures' mesh, and such structures weren't sought for themselves.", "The state at 0.6 Å isn't the lowest that was found. A structure with one of the film's atoms moved by over 1.5 Å lies 1.14 eV lower, in rev-vdW-DF2 on the structures' mesh, and such structures weren't sought for themselves."]}, "run_times": ["rev-vdW-DF2 single points on a crystal at several volumes in VASP, 2 runs (2 to 9 atoms): 395 to 502 s each on 16 vCPUs (AMD EPYC, Intel Xeon).", "RPBE single points on a crystal at several volumes in VASP, 2 runs (2 to 9 atoms): 23 to 166 s each on 16 vCPUs (AMD EPYC, Intel Xeon).", "BEEF-vdW single points on a crystal at several volumes in VASP, 2 runs (2 to 9 atoms): 395 to 733 s each on 16 vCPUs (AMD EPYC).", "r²SCAN+rVV10 single points on a crystal at several volumes in VASP, 2 runs (2 to 9 atoms): 367 to 584 s each on 16 vCPUs (AMD EPYC).", "a search with the learned potential PET-MAD, 5 runs (58 atoms): 34 to 73 s each on 16 vCPUs (AMD EPYC, Intel Xeon).", "rev-vdW-DF2 relaxation of a slab in VASP, with the learned potential PET-MAD choosing the steps, 10 runs (58 atoms): 299 to 1,384 s each on 16 vCPUs (AMD EPYC, Intel Xeon).", "rev-vdW-DF2 single point on a slab in VASP, with Bader's charges by critic2, 5 runs (58 atoms): 423 to 574 s each on 16 vCPUs (AMD EPYC).", "RPBE, BEEF-vdW and r²SCAN+rVV10 single points on a slab in VASP, 5 runs (58 atoms): 1,311 to 2,771 s each on 16 vCPUs (AMD EPYC).", "rev-vdW-DF2 test for spin in VASP, 5 runs (58 atoms): 694 to 1,394 s each on 16 vCPUs (AMD EPYC).", "rev-vdW-DF2 relaxation of a molecule, and its single points in four functionals, in VASP, 2 runs (2 atoms): 132 to 278 s each on 16 vCPUs (AMD EPYC, Intel Xeon)."]}